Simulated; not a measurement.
{"formula": "Nb2Cu", "space_group": "P4/nmm", "property": "relaxed structure and formation energy", "method": {"name": "r²SCAN", "program": "dft", "known_error": "On alloys and other crystals with few anions or none in our tests, it missed measured formation enthalpies by 0.05 eV per atom and volumes by 1.5% on average. Its competing phases and elements may have used any of our builds. Put on one zero, their energies agreed within 0.13 meV per atom in nine of ten, but about one magnetic run in fifty ended in another state."}, "notes": ["A learned potential took the relaxation's first steps, and DFT finished it. No distortion of lower symmetry was looked for, except any that an order of spins or orbitals brings, so the crystal may be unstable against one.", "The hull is built from a list of measured and predicted phases of these elements, in the same method. Most of those were relaxed by a learned potential and then loosely by DFT, which in a few left the potential's cell as it was.", "In our tests the cohesive energies of 22 transition metals missed by 0.4 eV per atom on average, and a compound carries its elements' errors in proportion.", "The states at the Fermi level are averaged over about 0.1 eV.", "A label such as Nb1 counts that element's sites, in the structure's order.", "The formation energy is relative to bcc Nb and fcc Cu."], "structure": {"origin_choice": 2, "cell": {"a": 3.267, "c": 9.041}, "sites": [["Nb", "2c", 0.25, 0.25, 0.0891], ["Nb", "2c", 0.25, 0.25, 0.7269], ["Cu", "2c", 0.25, 0.25, 0.4321]], "relaxed_in": "r²SCAN", "before_relaxation": {"source": "a calculated one from the Alexandria database", "space_group": "P4/nmm", "origin_choice": 2, "cell": {"a": 3.29, "c": 9.115}, "sites": [["Nb", "2c", 0.25, 0.25, 0.0889], ["Nb", "2c", 0.25, 0.25, 0.7285], ["Cu", "2c", 0.25, 0.25, 0.4312]]}}, "values": {"formation_energy_eV_per_atom": 0.047, "energy_above_hull_meV_per_atom": 57, "cohesive_energy_eV_per_atom": 5.54, "band_gap_eV": 0.0, "states_at_fermi_level_per_eV_per_atom": 0.7, "unenhanced_sommerfeld_coefficient_mJ_per_K2_per_mol_of_atoms": 1.65, "density_g_per_cm3": 8.58, "volume_Å3_per_atom": 16.08, "magnetic_order": "none", "dimensions_of_bonding": 3, "is_polar": false, "nearest_neighbours_Å": {"Cu–Cu": 2.62, "Nb–Cu": 2.66, "Nb–Nb": 2.82}, "neighbours": {"Nb1": "13 Nb (4 at 2.82, 4 at 2.85 and 5 at 3.27 Å) and 1 Cu at 3.10 Å", "Nb2": "5 Cu (1 at 2.66 and 4 at 2.72 Å) and 9 Nb (4 at 2.85 and 5 at 3.27 Å)", "Cu": "4 Cu at 2.62 Å and 6 Nb (1 at 2.66, 4 at 2.72 and 1 at 3.10 Å)"}, "lowest_mixture_of_other_formulas": [{"formula": "NbCu2", "space_group": "P6/mmm", "share_of_atoms": 0.5, "formation_energy_eV_per_atom": -0.02, "structure_is_by_analogy": true}, {"formula": "Nb", "share_of_atoms": 0.5}], "energy_above_that_mixture_meV_per_atom": 57}, "notes_on_the_results": {"notes": ["Another structure of this formula, one from Alexandria in space group Fmmm, lies 16 meV per atom below the crystal. That structure has a formation energy of 0.032 eV per atom and 15.9 Å³ per atom, and is listed with 3 atoms in its primitive cell. On its own mesh of k-points, that structure's gap is zero in r²SCAN.", "No lower state came from starting with parallel or opposed spins."]}, "run_times": {"relaxation_and_ground_state": ["The learned potential PET-MAD, first guess at the structure, which DFT may not use (6 atoms): 12 s on 4 vCPUs (AMD EPYC).", "r²SCAN single point, 11 runs: from 9 s (6 atoms, 100 k-points, spin-polarised) to 45 s (12 atoms, 192 k-points, spin-polarised, light settings) on 4 vCPUs (Intel Xeon), summing to 3.2 min.", "r²SCAN single point (12 atoms, 192 k-points, spin-polarised, light settings): 17 s on 16 vCPUs (Intel Xeon).", "r²SCAN relaxation (6 atoms, 384 k-points, 6 steps): 18 s on 4 vCPUs (Intel Xeon).", "r²SCAN single point with band energies (6 atoms, 432 k-points, bands at 205 k-points): 20 s on 4 vCPUs (Intel Xeon).", "Together these used 21 vCPU-minutes."]}}